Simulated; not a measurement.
{"formula": "LiNi2P3O10", "space_group": "P2_1/m", "property": "phonon spectrum", "method": {"name": "harmonic phonons by finite displacements in r²SCAN+U", "program": "The DFT code for the forces and phonopy 4.13 for the interpolation, with our own scripts for the force constants and sums", "known_error": "In our tests of r²SCAN on magnetic insulators, mostly with a U, the highest optical frequency at Γ, without any longitudinal shift, was typically 1% from the measured one and at worst 35% (17 crystals), and the entropy, which lacks the spins' part, up to 22% too low (4)."}, "notes": ["The force constants are from frozen waves at 8 distinct wavevectors, on a superlattice that is at least 9 Å across.", "The LO–TO splitting is from Born charges and ε∞ found by perturbation theory with PBEsol+U, on the crystal as relaxed in PBEsol+U, with a U of 6.2 eV on Ni, so the longitudinal modes and the highest frequency are less sure than the rest.", "The optical frequencies at Γ are without the shift of the longitudinal modes.", "On a superlattice under 10 Å across the displacements may be off by 5% or more, since it has few of the long waves on which they rest.", "The sums over the modes are given whether or not the crystal survives to each temperature, and leave out anharmonicity, thermal expansion and the spins' part.", "An instability between the calculated wavevectors could be missed, as could a weak one to a uniform strain.", "The Debye temperature is that of a Debye spectrum with the same mean frequency, and can lie far from the usual one, which rests on the sound waves.", "The dispersion's lines are in the reciprocal axes of the conventional cell, and run from Γ up to the wave that doubles the primitive cell. A point with * is interpolated, which is least sure for the lowest branches, and can make a real mode imaginary. At ζ = 0 the longitudinal modes have their shift for that direction. On a superlattice under 10 Å across, a low mode with * can be off by half or more, as one was in our test of HfVGe. Only the lowest and the highest modes are listed, and … stands for the rest.", "Wavevectors q are in the reciprocal axes of the conventional cell.", "The remaining notes are on the crystal's structure and ground state.", "In our tests on oxides of divalent Mn or Ni, the gap in r²SCAN with a U was mostly too narrow, by up to 1.8 eV.", "r²SCAN+U can choose the wrong magnetic order, or give one to a crystal that really has none."], "values": {"has_imaginary_modes": false, "highest_frequency_cm-1": 1266, "optical_frequencies_at_gamma_cm-1": [99, 106, 116, 145, 145, 146, 148, 152, 157, 168, 170, 175, 177, 178, 183, 189, 195, 195, 206, 216, 225, 229, 235, 240, 248, 253, 256, 262, 265, 273, 278, 287, 304, 312, 316, 319, 325, 347, 349, 362, 372, 388, 391, 391, 394, 429, 431, 434, 434, 442, 449, 462, 484, 494, 495, 506, 511, 520, 520, 528, 543, 557, 563, 568, 585, 592, 608, 614, 621, 735, 739, 743, 745, 913, 919, 993, 1003, 1028, 1033, 1061, 1070, 1081, 1089, 1089, 1114, 1114, 1116, 1118, 1123, 1128, 1132, 1218, 1250], "highest_longitudinal_frequency_at_gamma_cm-1": 1266, "frequencies_at_zone_boundary_cm-1": {"q = (0, 0, 1/2)": [56, 70, 75, 91, 100, 136, 137, 146, 147, 155, 158, 164, 168, 172, 173, 175, 178, 183, 193, 194, 195, 202, 207, 215, 234, 235, 246, 251, 255, 255, 260, 266, 272, 272, 277, 299, 309, 314, 317, 320, 344, 351, 371, 378, 380, 381, 407, 412, 418, 422, 438, 442, 443, 444, 479, 489, 493, 496, 519, 522, 525, 532, 540, 544, 555, 564, 584, 592, 600, 603, 613, 628, 731, 734, 756, 760, 922, 986, 992, 1024, 1028, 1061, 1061, 1070, 1082, 1088, 1093, 1110, 1111, 1118, 1120, 1131, 1134, 1143, 1230, 1237], "q = (0, 1/2, 0)": [66, 66, 86, 86, 124, 124, 128, 128, 140, 140, 154, 154, 159, 159, 176, 176, 185, 185, 192, 192, 214, 214, 218, 218, 236, 236, 240, 240, 248, 248, 273, 273, 280, 280, 293, 293, 312, 312, 330, 330, 351, 351, 370, 370, 389, 389, 391, 391, 430, 430, 444, 444, 446, 446, 472, 472, 493, 493, 508, 508, 519, 519, 539, 539, 566, 566, 577, 577, 602, 602, 618, 618, 739, 739, 741, 741, 916, 916, 993, 993, 1030, 1030, 1075, 1075, 1088, 1088, 1096, 1096, 1117, 1117, 1123, 1123, 1157, 1157, 1261, 1261], "q = (0, 1/2, 1/2)": [88, 88, 111, 111, 120, 120, 126, 126, 145, 145, 153, 153, 167, 167, 178, 178, 185, 185, 196, 196, 199, 199, 211, 211, 235, 235, 249, 249, 256, 256, 264, 264, 271, 271, 291, 291, 300, 300, 327, 327, 342, 342, 376, 376, 382, 382, 407, 407, 421, 421, 441, 441, 444, 444, 488, 488, 489, 489, 520, 520, 530, 530, 550, 550, 557, 557, 584, 584, 601, 601, 611, 611, 729, 729, 757, 757, 939, 939, 989, 989, 1031, 1031, 1076, 1076, 1089, 1089, 1096, 1096, 1115, 1115, 1123, 1123, 1161, 1161, 1247, 1247], "q = (1/2, 0, 0)": [88, 100, 122, 127, 137, 138, 146, 148, 150, 155, 156, 162, 169, 170, 170, 179, 179, 180, 188, 205, 206, 210, 218, 220, 230, 238, 238, 251, 253, 261, 265, 273, 273, 283, 287, 287, 303, 308, 322, 332, 340, 346, 358, 359, 370, 374, 379, 388, 419, 423, 433, 438, 443, 445, 461, 464, 474, 498, 502, 516, 523, 531, 532, 532, 572, 574, 580, 586, 587, 610, 610, 611, 736, 739, 752, 756, 909, 911, 979, 983, 1027, 1028, 1076, 1080, 1093, 1102, 1106, 1108, 1121, 1123, 1127, 1128, 1154, 1208, 1219, 1223], "q = (1/2, 0, 1/2)": [100, 103, 118, 130, 130, 137, 140, 143, 155, 157, 160, 162, 162, 162, 173, 174, 189, 191, 196, 211, 216, 217, 222, 229, 230, 237, 244, 253, 254, 256, 260, 263, 271, 274, 276, 282, 297, 301, 318, 332, 337, 340, 355, 371, 377, 379, 383, 400, 412, 424, 426, 426, 442, 446, 468, 474, 477, 481, 519, 527, 527, 529, 541, 542, 570, 571, 573, 585, 588, 594, 599, 610, 744, 747, 751, 756, 909, 910, 978, 994, 1024, 1026, 1076, 1078, 1097, 1101, 1104, 1108, 1115, 1120, 1125, 1131, 1178, 1204, 1213, 1213], "q = (1/2, 1/2, 1/2)": [105, 105, 127, 127, 131, 131, 142, 142, 151, 151, 159, 159, 167, 167, 179, 179, 188, 188, 212, 212, 217, 217, 227, 227, 233, 233, 244, 244, 251, 251, 256, 256, 273, 273, 288, 288, 290, 290, 324, 324, 341, 341, 366, 366, 379, 379, 391, 391, 415, 415, 428, 428, 441, 441, 471, 471, 478, 478, 518, 518, 533, 533, 540, 540, 566, 566, 585, 585, 591, 591, 609, 609, 745, 745, 753, 753, 910, 910, 986, 986, 1024, 1024, 1075, 1075, 1098, 1098, 1104, 1104, 1112, 1112, 1148, 1148, 1163, 1163, 1228, 1228], "q = (1/2, 1/2, 0)": [110, 110, 122, 122, 140, 140, 146, 146, 152, 152, 158, 158, 164, 164, 170, 170, 189, 189, 193, 193, 207, 207, 215, 215, 242, 242, 253, 253, 257, 257, 259, 259, 273, 273, 295, 295, 306, 306, 329, 329, 333, 333, 360, 360, 375, 375, 386, 386, 423, 423, 432, 432, 442, 442, 461, 461, 481, 481, 512, 512, 523, 523, 535, 535, 576, 576, 581, 581, 603, 603, 612, 612, 737, 737, 754, 754, 910, 910, 982, 982, 1026, 1026, 1076, 1076, 1100, 1100, 1103, 1103, 1113, 1113, 1145, 1145, 1164, 1164, 1232, 1232]}, "dispersion_cm-1": {"(ζ, 0, 0)": {"ζ = 0": [0, 0, 0, 99, 106, 116, 145, 146, 146, 148, 152, 157, 168, 170, 175, 177, 182, 183, "…", 1125, 1132, 1212, 1218, 1250], "ζ = 1/4*": [68, 75, 103, 109, 113, 120, 131, 140, 144, 154, 156, 163, 165, 167, 172, "…", 1129, 1144, 1213, 1218, 1234], "ζ = 1/2": [88, 100, 122, 127, 137, 138, 146, 148, 150, 155, 156, 162, 169, 170, 170, "…", 1128, 1154, 1208, 1219, 1223]}, "(0, ζ, 0)": {"ζ = 0": [0, 0, 0, 103, 106, 116, 145, 145, 146, 148, 152, 160, 169, 170, 177, 178, 179, "…", 1128, 1132, 1166, 1250, 1266], "ζ = 1/4*": [33, 45, 68, 94, 109, 123, 129, 139, 140, 147, 154, 164, 166, 168, 173, "…", 1127, 1142, 1164, 1254, 1265], "ζ = 1/2": [66, 66, 86, 86, 124, 124, 128, 128, 140, 140, 154, 154, 159, 159, 176, 176, 185, 185, 192, 192, 214, 214, 218, 218, 236, 236, 240, 240, 248, 248, "…", 1096, 1096, 1117, 1117, 1123, 1123, 1157, 1157, 1261, 1261]}, "(0, 0, ζ)": {"ζ = 0": [0, 0, 0, 99, 106, 116, 145, 145, 146, 148, 152, 157, 168, 170, 175, 177, 178, "…", 1125, 1132, 1142, 1218, 1250], "ζ = 1/4*": [32, 40, 82, 94, 104, 111, 141, 142, 145, 152, 156, 163, 165, 172, 174, "…", 1129, 1133, 1143, 1222, 1245], "ζ = 1/2": [56, 71, 75, 91, 100, 136, 137, 146, 147, 155, 158, 164, 168, 172, 173, "…", 1131, 1134, 1143, 1230, 1237]}}, "density_of_states": {"bin_width_cm-1": 100, "percent_of_modes": [2, 18, 18, 11, 11, 12, 3, 4, 0, 4, 6, 8, 2]}, "mean_frequency_cm-1": 503, "mean_frequency_by_element_cm-1": {"Li": 314, "Ni": 212, "P": 646, "O": 537}, "debye_temperature_of_the_mean_frequency_K": 965, "widest_gap_cm-1": 148, "branch_groups": [{"branches": 72, "range_cm-1": [0, 631], "kinetic_energy_percent": {"O": 61, "Ni": 17, "P": 14}}, {"branches": 4, "range_cm-1": [729, 760], "kinetic_energy_percent": {"P": 52, "O": 47}}, {"branches": 20, "range_cm-1": [908, 1266], "kinetic_energy_percent": {"O": 70, "P": 30}}], "zero_point_energy_meV_per_atom": 93.5, "vibrational_free_energy_meV_per_atom": {"50 K": 93, "100 K": 93, "200 K": 86, "298 K": 74, "600 K": 4, "1000 K": -139}, "vibrational_entropy_J_per_K_mol_atoms": {"50 K": 0.6, "100 K": 3.1, "200 K": 9.4, "298 K": 15.0, "600 K": 28.3, "1000 K": 39.9}, "isochoric_heat_capacity_J_per_K_mol_atoms": {"50 K": 1.7, "100 K": 5.9, "200 K": 12.3, "298 K": 16.1, "600 K": 21.4, "1000 K": 23.5}, "isochoric_specific_heat_at_298_K_J_per_g_K": 0.683, "mean_on_site_force_constant_N_per_m": {"Li": 48, "Ni": 185, "P": 1018, "O": 378}, "rms_displacement_along_one_axis_at_298_K_Å": {"Li": 0.156, "Ni": 0.071, "P": 0.064, "O": 0.086}, "rms_displacement_along_one_axis_at_0_K_Å": {"Li": 0.099, "Ni": 0.04, "P": 0.039, "O": 0.056}, "rms_displacement_by_axis_at_298_K_Å": {"Li": {"a": 0.173, "b": 0.174, "c": 0.113}, "Ni": {"a": 0.075, "b": 0.069, "c": 0.071}, "P": {"a": 0.063, "b": 0.068, "c": 0.06}, "O": {"a": 0.085, "b": 0.089, "c": 0.082}}}, "structure": {"cell": {"a": 4.588, "b": 8.366, "c": 8.923, "beta": 98.01}, "sites": [["Li", "2a", 0, 0, 0], ["Ni", "4f", 0.0357, 0.0694, 0.3366], ["P", "2e", 0.3322, 0.25, 0.8214], ["P", "2e", 0.4632, 0.25, 0.146], ["P", "2e", 0.6016, 0.25, 0.5347], ["O", "2e", 0.2931, 0.25, 0.4458], ["O", "2e", 0.5538, 0.25, 0.9758], ["O", "2e", 0.5681, 0.25, 0.7104], ["O", "2e", 0.7677, 0.25, 0.2398], ["O", "4f", 0.1593, 0.0977, 0.8123], ["O", "4f", 0.2292, 0.5969, 0.4869], ["O", "4f", 0.2886, 0.0982, 0.1602]], "relaxed_in": "r²SCAN+U (U = 2.4 eV on Ni)", "starting_structure": "a measured one from the Crystallography Open Database"}, "ground_state": {"method": "r²SCAN+U", "program": "dft", "energy_above_hull_meV_per_atom": 0, "magnetic_order": "antiferromagnetic"}, "notes_on_the_results": {"notes": ["The zone's boundary is listed only where a wave doubles the cell. The softest mode there has 41% of its kinetic energy on O, 39% on Ni and 20% on P, and moves the atoms mostly along b.", "The forces are those of its calculated antiferromagnetic order at 0 K."]}, "run_times": {"this_property": ["r²SCAN+U single point, 244 runs (spin-polarised): from 18 s (32 atoms, 32 k-points) to 79 s (64 atoms, 16 k-points) on 16 vCPUs, summing to 2.7 h.", "PBEsol+U single point, 2 runs (32 atoms, spin-polarised): 13 s (45 k-points) and 33 s (126 k-points) on 16 vCPUs (AMD EPYC).", "PBEsol+U relaxation (32 atoms, 45 k-points, spin-polarised, 6 steps): 21 s on 16 vCPUs (AMD EPYC).", "PBEsol+U single point with band energies, 3 runs (32 atoms, 126 k-points, spin-polarised): from 37 s (bands at 34 k-points) to 55 s (bands at 109 k-points) on 16 vCPUs (AMD EPYC), summing to 2.2 min.", "PBEsol+U DFPT permittivity and Born charges with their ground state (32 atoms, 45 k-points, further k-points of its own for the field's response, spin-polarised): 2.2 min on 16 vCPUs (AMD EPYC).", "phonopy, phonon spectrum and thermal properties from given force constants (32 atoms): 9 s on 4 vCPUs (AMD EPYC).", "phonopy, phonon density of states from given force constants (32 atoms): 4 s on 4 vCPUs (AMD EPYC).", "phonopy, phonon dispersion from given force constants (32 atoms): 2 s on 4 vCPUs (AMD EPYC).", "Together these used 44 vCPU-hours."]}}